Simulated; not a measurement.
{"material": "amorphous SiO₂/largely crystalline HfO₂ with an oxide layer of 75% Na and 25% Ti", "family": "dipole layers between amorphous silica and largely crystalline hafnia", "design": {"dopant": "Ti", "codopant": "Na", "share": 75}, "added_cations_1e14_per_cm2": {"Na": 5.44, "Ti": 1.81}, "method": "Learned potentials made this structure. NEP89 quenched the two films, and PET-MAD relaxed them, and then, with every mass set to 25 u, melted the middle of the stack at 5000 K, held it at 3200 K for 4.5 ps, cooled it to 1400 K in 9 ps and then to 100 K, and relaxed it. r²SCAN at 500 eV (PAW, Γ point, dipole correction) then relaxed it for up to 12 steps, towards 0.12 eV/Å. Atoms tagged 0 stayed where the potentials put them, and those tagged 2 moved as one body. The undoped stacks' and crystalline oxides' values were calculated beforehand in the DFT code, with the same PAW files. A threshold shift is the vacuum step of a blank, which is the same stack with a layer of HfO₂, less this stack's.", "check_against_measurements": "This method missed its check: for six elements, differences between mean shifts were 0.32 V off, where 0.25 was allowed and predicting no change gives 0.44. That supports a large change's direction, and not its size. The other quantities are unchecked. No measured shift was compared for Na. Measured with Ti alone, in other stacks: about +0.25 V for 1 nm of its oxide (Maeng et al., Applied Physics Letters 96, 082905, 2010).", "limits": "There is no silicon channel, gate metal or fixed charge, and the layer was put at the interface by hand. The potentials have no explicit long-range electrostatics. PET-MAD's energies favour large dipoles more than r²SCAN's do, so it probably exaggerates differences between layers. The slab's free faces can set its gap. The melt's height is fixed by an assumed volume for each oxide, which the added thickness mostly repeats.", "note": "This is one small glass. Its step scatters from glass to glass by 0.6 to 1.2 V, depending on the layer, so only the mean of many is a prediction. A state's shares are as the DFT code divides it among the atoms, and another division would give other shares.", "zero_of_the_shifts": "The blank only adds HfO₂ to HfO₂, which should shift nothing, yet its vacuum step lies 0.26 ± 0.05 V from that of the stack with no layer, for an unknown cause. So the zero of these shifts is unsure by about that much, and those from the blank were mostly more negative than the measured ones.", "threshold_shift_of_all_cells_V": {"mean": -1.309, "standard_error": 0.075, "cells": 128, "mean_from_the_stack_with_no_layer": -1.045}, "r2SCAN": {"vacuum_step_hafnia_less_silica_eV": -0.217, "slab_gap_eV": 3.519, "highest_filled_state_shares": {"O": 0.94, "Si": 0.0, "Hf": 0.06, "Ti": 0.0, "Na": 0.0}, "lowest_empty_state_shares": {"O": 0.21, "Si": 0.01, "Hf": 0.02, "Ti": 0.75, "Na": 0.01}, "threshold_shift_V": -0.837, "largest_force_left_eV_per_angstrom": 0.203, "dopants": {"Na": {"effective_coordination_number": 3.8, "oxygen_bond_angstrom": 2.369, "share_of_its_oxygens_on_Si": 0.5, "share_of_its_oxygens_on_Hf": 0.61}, "Ti": {"effective_coordination_number": 4.62, "oxygen_bond_angstrom": 1.887, "share_of_its_oxygens_on_Si": 0.5, "share_of_its_oxygens_on_Hf": 0.5}}, "Si_O_Si_bridges": 43, "oxygens_on_one_Si": 10, "O_O_bonds": 0}, "structure_from_the_learned_potentials": {"cell_angstrom": [10.5, 10.5, 28.0], "elements": "O Si O O O Si Si Si Si O O Si O O Si O O Si O O O Si O O O O O Si Si Si O O O O O Si O Si O Si O O O Si Si O O O Si Si O O Si O Si O O O O O O Si O O Si O O O O O O Si Hf O O Hf O Hf O Hf O O Hf O Hf O O O O O Hf Hf Hf O O Hf O O O Hf O Hf O Hf O O O O Hf Hf Hf Hf O Hf O O O Hf O O O O O Hf O Hf O O O O Hf O O O O Hf O O O O O Hf O O Ti Na Na O O O Na Na O Na Na Ti O O O", "tags": "000101101000011110101101111000110100010111000001100111101000011001010111222211211122221111112221221122221111221112222112212122111112211121222211111111111111111", "positions_angstrom": [[9.705, 2.914, 5.11], [5.353, 4.503, 6.521], [2.316, 9.972, 5.635], [5.86, 3.883, 10.501], [0.91, 6.389, 7.451], [0.61, 7.98, 16.051], [4.931, 9.466, 11.444], [0.956, 6.766, 5.851], [8.684, 5.482, 13.19], [6.154, 0.969, 7.716], [7.594, 1.298, 5.548], [10.492, 2.656, 8.26], [0.578, 3.699, 7.165], [8.194, 8.229, 10.249], [4.728, 2.734, 10.822], [1.637, 7.379, 9.79], [2.273, 9.99, 9.864], [9.18, 1.547, 5.887], [5.314, 10.099, 9.965], [6.654, 5.392, 6.142], [0.735, 4.312, 11.29], [2.232, 8.578, 10.694], [1.204, 1.643, 8.638], [1.115, 8.858, 11.867], [8.032, 6.886, 12.591], [4.292, 10.368, 12.623], [8.732, 4.406, 11.866], [7.882, 5.614, 7.147], [3.874, 9.891, 6.171], [2.011, 6.292, 8.636], [5.192, 3.21, 14.551], [6.637, 6.211, 9.89], [5.508, 2.968, 6.004], [1.382, 7.72, 14.64], [10.183, 0.298, 5.537], [0.75, 9.684, 6.1], [4.953, 0.424, 5.469], [8.086, 6.871, 9.435], [9.308, 1.839, 7.485], [2.286, 4.73, 11.074], [10.268, 10.402, 10.162], [3.331, 3.486, 11.325], [0.666, 5.363, 5.028], [6.073, 1.426, 6.151], [3.725, 6.947, 6.334], [9.153, 5.271, 6.302], [5.13, 4.514, 8.142], [2.357, 4.958, 9.459], [9.765, 4.527, 10.615], [10.303, 4.247, 5.844], [4.221, 5.457, 5.876], [9.766, 3.3, 9.555], [0.981, 0.072, 9.073], [8.947, 9.428, 12.323], [6.29, 4.762, 9.237], [3.804, 10.355, 7.736], [0.233, 0.747, 12.68], [2.442, 7.147, 5.398], [4.506, 8.368, 6.097], [0.769, 9.697, 7.734], [0.193, 8.203, 5.634], [7.854, 8.32, 11.846], [6.321, 8.808, 12.019], [7.91, 7.113, 7.798], [4.909, 0.551, 8.685], [10.216, 5.726, 13.637], [7.689, 4.542, 8.368], [4.393, 1.9, 9.478], [3.37, 6.848, 7.93], [3.757, 8.327, 11.18], [9.395, 5.937, 9.856], [10.407, 10.004, 11.776], [0.914, 6.569, 22.533], [0.906, 2.567, 20.965], [0.914, 5.092, 21.149], [4.412, 1.315, 22.546], [9.898, 1.62, 18.323], [0.718, 10.33, 18.478], [2.664, 5.419, 22.965], [0.949, 3.148, 18.53], [1.657, 4.019, 13.999], [7.576, 9.373, 17.195], [6.162, 3.979, 21.439], [6.164, 0.167, 22.972], [0.91, 1.312, 22.545], [7.91, 10.346, 21.151], [6.262, 4.005, 19.275], [4.525, 8.758, 16.308], [0.357, 9.541, 16.582], [0.928, 5.207, 18.065], [7.069, 3.106, 15.537], [3.98, 2.156, 18.834], [7.913, 6.568, 22.536], [4.409, 7.816, 20.958], [0.912, 10.347, 21.144], [3.738, 6.991, 16.605], [2.661, 2.609, 22.92], [7.907, 2.569, 20.96], [2.693, 3.747, 19.405], [8.093, 8.222, 18.748], [6.165, 7.858, 22.913], [7.912, 1.317, 22.544], [4.413, 10.344, 21.157], [2.662, 3.977, 21.444], [9.582, 4.014, 19.286], [3.099, 1.659, 14.398], [2.129, 1.325, 18.626], [7.681, 4.795, 14.238], [6.162, 9.23, 21.441], [9.661, 9.233, 21.43], [5.801, 10.187, 16.885], [3.091, 3.44, 15.515], [7.068, 1.796, 17.201], [4.413, 6.563, 22.54], [2.656, 7.861, 22.911], [9.655, 2.613, 22.922], [7.908, 7.818, 20.951], [1.537, 6.964, 19.069], [2.075, 9.028, 19.214], [9.663, 5.424, 22.963], [4.412, 5.092, 21.15], [8.346, 2.075, 14.651], [9.663, 7.864, 22.901], [5.654, 6.09, 18.829], [4.409, 2.565, 20.96], [2.661, 9.23, 21.436], [8.412, 3.956, 16.961], [3.076, 5.6, 15.232], [1.765, 7.507, 17.115], [6.138, 8.126, 19.195], [9.475, 5.626, 17.635], [9.664, 0.169, 22.961], [6.162, 5.417, 22.964], [9.587, 9.564, 19.363], [4.187, 3.046, 17.128], [8.048, 2.75, 18.651], [2.658, 0.167, 22.964], [3.574, 6.529, 18.612], [7.912, 5.096, 21.148], [0.914, 7.818, 20.947], [6.159, 2.61, 22.914], [9.66, 3.981, 21.444], [7.675, 6.29, 18.297], [9.983, 7.138, 18.887], [4.784, 1.391, 13.802], [8.451, 1.572, 12.553], [2.208, 9.839, 13.88], [2.531, 5.883, 12.188], [1.421, 3.066, 16.576], [5.002, 0.517, 18.459], [10.255, 3.247, 15.007], [1.721, 2.268, 12.577], [9.825, 6.998, 16.19], [5.705, 4.817, 12.967], [8.926, 0.401, 16.131], [1.606, 5.802, 13.852], [5.424, 2.064, 12.089], [5.794, 0.618, 15.068], [5.413, 5.974, 16.932]]}, "structure_after_r2SCAN": {"cell_angstrom": [10.5, 10.5, 28.0], "elements": "O Si O O O Si Si Si Si O O Si O O Si O O Si O O O Si O O O O O Si Si Si O O O O O Si O Si O Si O O O Si Si O O O Si Si O O Si O Si O O O O O O Si O O Si O O O O O O Si Hf O O Hf O Hf O Hf O O Hf O Hf O O O O O Hf Hf Hf O O Hf O O O Hf O Hf O Hf O O O O Hf Hf Hf Hf O Hf O O O Hf O O O O O Hf O Hf O O O O Hf O O O O Hf O O O O O Hf O O Ti Na Na O O O Na Na O Na Na Ti O O O", "tags": "000101101000011110101101111000110100010111000001100111101000011001010111222211211122221111112221221122221111221112222112212122111112211121222211111111111111111", "positions_angstrom": [[9.705, 2.914, 5.11], [5.353, 4.503, 6.521], [2.316, 9.972, 5.635], [5.975, 3.776, 10.435], [0.91, 6.389, 7.451], [0.483, 7.912, 15.733], [4.936, 9.401, 11.369], [0.956, 6.766, 5.851], [8.616, 5.394, 13.136], [6.154, 0.969, 7.716], [7.594, 1.298, 5.548], [10.492, 2.656, 8.26], [0.578, 3.699, 7.165], [8.202, 8.235, 10.244], [4.788, 2.711, 10.77], [1.612, 7.379, 9.78], [2.279, 9.992, 9.848], [9.18, 1.547, 5.887], [5.344, 10.065, 9.915], [6.654, 5.392, 6.142], [0.743, 4.321, 11.196], [2.231, 8.573, 10.682], [1.204, 1.643, 8.638], [1.144, 8.914, 11.862], [8.036, 6.844, 12.569], [4.22, 10.286, 12.504], [8.698, 4.362, 11.78], [7.882, 5.614, 7.147], [3.874, 9.891, 6.171], [2.011, 6.292, 8.636], [5.168, 3.094, 14.335], [6.629, 6.212, 9.876], [5.508, 2.968, 6.004], [1.365, 7.562, 14.406], [10.183, 0.298, 5.537], [0.75, 9.684, 6.1], [4.953, 0.424, 5.469], [8.079, 6.878, 9.432], [9.308, 1.839, 7.485], [2.318, 4.677, 11.009], [10.272, 10.429, 10.186], [3.388, 3.455, 11.245], [0.666, 5.363, 5.028], [6.073, 1.426, 6.151], [3.725, 6.947, 6.334], [9.153, 5.271, 6.302], [5.13, 4.514, 8.142], [2.37, 4.93, 9.394], [9.765, 4.535, 10.569], [10.303, 4.247, 5.844], [4.221, 5.457, 5.876], [9.734, 3.288, 9.533], [0.974, 0.07, 9.081], [8.984, 9.354, 12.364], [6.3, 4.759, 9.233], [3.804, 10.355, 7.736], [0.188, 0.792, 12.714], [2.442, 7.147, 5.398], [4.506, 8.368, 6.097], [0.769, 9.697, 7.734], [0.193, 8.203, 5.634], [7.868, 8.287, 11.843], [6.326, 8.776, 11.992], [7.91, 7.113, 7.798], [4.909, 0.551, 8.685], [10.157, 5.538, 13.583], [7.689, 4.542, 8.368], [4.369, 1.892, 9.431], [3.37, 6.848, 7.93], [3.776, 8.261, 11.071], [9.397, 5.946, 9.829], [10.401, 10.037, 11.813], [0.823, 6.527, 22.154], [0.814, 2.524, 20.586], [0.822, 5.05, 20.77], [4.32, 1.273, 22.166], [9.858, 1.502, 18.092], [0.661, 10.242, 18.1], [2.572, 5.376, 22.586], [0.888, 3.061, 18.193], [1.702, 3.835, 13.65], [7.548, 9.216, 16.779], [6.07, 3.936, 21.06], [6.072, 0.124, 22.592], [0.819, 1.27, 22.166], [7.818, 10.303, 20.772], [6.083, 3.998, 18.914], [4.304, 8.742, 15.947], [0.311, 9.505, 16.161], [0.834, 5.086, 17.609], [7.059, 2.879, 15.282], [3.927, 2.073, 18.52], [7.821, 6.526, 22.156], [4.317, 7.773, 20.578], [0.82, 10.305, 20.764], [3.522, 6.977, 16.304], [2.569, 2.566, 22.54], [7.816, 2.526, 20.58], [2.61, 3.693, 19.03], [8.036, 8.074, 18.35], [6.073, 7.816, 22.534], [7.82, 1.274, 22.164], [4.322, 10.301, 20.777], [2.57, 3.934, 21.064], [9.516, 3.94, 18.929], [3.096, 1.486, 14.239], [2.082, 1.228, 18.295], [7.593, 4.739, 14.166], [6.07, 9.188, 21.062], [9.57, 9.19, 21.05], [5.74, 9.993, 16.678], [3.007, 3.274, 15.259], [7.043, 1.593, 16.931], [4.321, 6.52, 22.161], [2.564, 7.819, 22.531], [9.563, 2.57, 22.542], [7.816, 7.776, 20.571], [1.395, 6.823, 18.768], [1.979, 8.928, 18.844], [9.572, 5.381, 22.584], [4.32, 5.05, 20.771], [8.226, 1.917, 14.207], [9.571, 7.821, 22.521], [5.558, 5.979, 18.368], [4.317, 2.522, 20.581], [2.569, 9.187, 21.056], [8.363, 3.749, 16.673], [3.027, 5.462, 14.968], [1.564, 7.424, 16.854], [6.053, 8.079, 18.715], [9.373, 5.477, 17.227], [9.572, 0.126, 22.582], [6.071, 5.374, 22.584], [9.54, 9.402, 18.961], [4.159, 2.966, 16.83], [8.089, 2.529, 18.328], [2.566, 0.124, 22.585], [3.463, 6.446, 18.252], [7.82, 5.053, 20.769], [0.823, 7.775, 20.568], [6.068, 2.567, 22.535], [9.569, 3.938, 21.065], [7.556, 6.17, 17.836], [9.856, 6.896, 18.606], [4.802, 1.295, 13.654], [7.871, 2.042, 12.004], [2.44, 9.656, 14.007], [2.554, 5.874, 12.063], [1.338, 2.857, 16.233], [4.976, 0.44, 18.193], [10.414, 2.484, 14.319], [1.961, 1.932, 12.25], [9.638, 7.034, 15.904], [5.421, 5.477, 14.172], [8.72, -0.12, 15.162], [1.556, 5.62, 13.655], [5.496, 1.887, 11.927], [5.803, 0.467, 14.874], [5.263, 5.995, 16.447]]}, "run_times": ["melt and quench of 2 cells with the learned potential PET-MAD, 64 runs (159 atoms): 2,550 to 6,234 s each on 4 vCPUs (AMD EPYC, Intel Xeon).", "r²SCAN relaxation, 128 runs (159 atoms): 99 to 938 s each on 16 vCPUs (AMD EPYC, Intel Xeon).", "HSE06 single point, 4 runs (159 atoms): 542 to 815 s each on 16 vCPUs (AMD EPYC, Intel Xeon)."]}